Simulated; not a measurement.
{"formula": "MnNi2Al3", "space_group": "P4/mmm", "property": "surface energy and work function", "of": {"face": "(1 0 0)", "termination": "half a plane of Al, with MnNi2 at 1.41 Å beneath it as cut"}, "method": {"name": "r²SCAN on a slab", "program": "dft", "known_error": "In our r²SCAN tests on four faces of Fe and Ni, work functions were 0.25 to 1.0 eV too low, and Fe's mean surface energy matched measurement; other magnets' are untested."}, "notes": ["The slab was started in the crystal's magnetic order, and no other was tried at the face.", "The surface stress is rough: in our test on one face of a metal, it went from 0.8 to 1.9 N/m with the mesh and the thickness.", "The moments are sizes, for each element's outermost atoms, however deep those lie. Each is within a sphere whose radius is about 0.4 of its atom's shortest bond, so a change in that bond at the face changes the value by that alone.", "The cut leaves half of one plane on each side, and a face that ends in a whole plane can have very different values.", "The cut breaks 30.3 Ni–Al (2.47 to 2.48 Å), 15.2 Al–Al (2.83 to 2.92 Å), 15.2 Mn–Al (2.65 Å), 7.6 Ni–Ni (2.83 Å) and 3.8 Mn–Mn (2.83 Å) bonds per nm², for the two new faces together.", "The slab is bare and stoichiometric. A learned potential (PET-OMat) chose its cut and starting positions, from which r²SCAN relaxed it. A reconstruction may have been missed, and no other thickness was tried.", "The remaining notes are on the crystal's structure and ground state.", "r²SCAN can give a metal moments that are too large, or that the real one lacks, and can choose the wrong order."], "caution": "The crystal's structure or ground state is in some doubt; see the notes after the results.", "structure": {"cell": {"a": 2.83, "c": 9.317}, "sites": [["Mn", "1a", 0, 0, 0], ["Ni", "2g", 0, 0, 0.3445], ["Al", "1d", 0.5, 0.5, 0.5], ["Al", "2h", 0.5, 0.5, 0.1869]], "relaxed_in": "r²SCAN", "starting_structure": "a calculated one from the Alexandria database", "slab": {"atoms": 48, "thickness_A": 11.3, "surface_cell": {"a": 2.83, "b": 18.63, "gamma": 90.0}}}, "values": {"surface_energy_J_per_m2": 2.23, "work_function_eV": 4.06, "tensile_surface_stress_averaged_over_directions_N_per_m": 3.3, "outer_atoms_move_out_from_slab_middle_A": {"Al": -0.06}, "moment_within_spheres_of_topmost_atoms_μB": {"Mn": {"least": 3.25, "greatest": 4.02}}, "their_moment_within_spheres_in_the_crystal_μB": {"Mn": 3.11}}, "ground_state": {"method": "r²SCAN", "program": "dft", "energy_above_hull_meV_per_atom": 8, "magnetic_order": "ferromagnetic", "kind_of_order_is_decided_in_this_method": false}, "notes_on_the_results": {"notes": ["Another cut of this face gives 2.31 J/m², as the mean of its two sides.", "Another cut of this face gives 2.28 J/m².", "The remaining notes are on the crystal's structure and ground state.", "The magnetic order is undecided, since the lowest states are too close to rank with confidence."]}, "run_times": {"this_property": ["The learned potential PET-OMat, first guess at the structure, which DFT may not use (6 atoms): 8 s on 4 vCPUs (AMD EPYC).", "The learned potential PET-OMat, screening and relaxations of candidate slabs, 3 runs (at most 96 atoms): from 23 s (1 face) to 2.5 min (14 faces) on 16 vCPUs (AMD EPYC), summing to 3.9 min.", "r²SCAN relaxation in a fixed cell, 6 runs (spin-polarised, cell with vacuum): from 22 s (12 atoms, 169 k-points, 4 steps) to 4.3 min (48 atoms, 26 k-points, 5 steps) on 16 vCPUs (Intel Xeon), summing to 9.0 min.", "r²SCAN single point, 10 runs (spin-polarised): from 10 s (6 atoms, 2,760 k-points) to 2.0 min (48 atoms, 60 k-points, cell with vacuum) on 16 vCPUs, summing to 7.5 min.", "Together these used 5.4 vCPU-hours.", "These runs were for 6 cuts of its faces together."]}}